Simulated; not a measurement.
{"subject": "cubic ZnS with Cl on 3.12% of the S sites (8.0×10²⁰ cm⁻³)", "series": ["Dopants on 3.12% of the S sites of cubic ZnS (8.0×10²⁰ cm⁻³)", "Cl on S in cubic ZnS"], "host": {"name": "cubic ZnS", "space_group": "F-43m", "conventional_vectors_ang": {"a": [5.39, 0.0, 0.0], "b": [0.0, 5.39, 0.0], "c": [0.0, 0.0, 5.39]}, "about": "Its lattice was relaxed beforehand in our DFT code, with r²SCAN.", "conduction_edge_at": "Γ", "valence_edge_at": "Γ"}, "cell": {"about": "One neutral dopant in a periodic cell with the undoped lattice, so the dopants form an ordered array, all of them substitutional, with no pairs, clusters or compensating defects. It doesn't show whether so much can be dissolved, or how much of it would be active in a real sample. In particular, one neutral dopant can't form a negative DX centre by taking another's electron.", "formula": "Zn32S31Cl", "nearest_dopants_apart_ang": 10.8, "vectors_ang": [[10.78, 0.0, 0.0], [0.0, 10.78, 0.0], [0.0, 0.0, 10.78]]}, "structure": {"method": "r²SCAN in VASP 6.6.1 (our patched build), on a k-mesh of 3×3×3, through Γ, with our own optimiser. PBEsol first relaxed 6 starts with no symmetry in a cell of 64 atoms: the dopant on its site, with its neighbours moved out or in, with a bond broken in either of two ways, and shaken. r²SCAN then relaxed the lowest few there, each with the symmetry that it nearly had, and the best once more with no symmetry and a bond stretched. A form with less symmetry is taken only if it's lower by about 0.03 eV. In r²SCAN, a dopant whose valence differs from the replaced atom's began with a moment, and unless one is given lost it, or was lower without it. A hybrid's own relaxation, which wasn't run, might trap a carrier that this leaves free.", "site": "S site, beside 4 Zn", "point_group": "-43m", "keeps_the_site's_symmetry": true, "dopant's_move_ang": 0.0, "bonds_ang": ["Zn 2.543", "Zn 2.543", "Zn 2.543", "Zn 2.543"], "the_replaced_atom's_bonds_ang": ["Zn 2.334", "Zn 2.334", "Zn 2.334", "Zn 2.334"], "atoms_near_the_dopant_ang": ["Cl 0.000 0.000 0.000", "Zn -1.468 -1.468 -1.468", "Zn -1.468 1.468 1.468", "Zn 1.468 -1.468 1.468", "Zn 1.468 1.468 -1.468", "S 0.015 2.704 2.704", "S -0.015 2.704 -2.704", "S -0.015 -2.704 2.704", "S 0.015 -2.704 -2.704", "S 2.704 0.015 2.704", "S 2.704 -0.015 -2.704", "S 2.704 2.704 0.015", "S 2.704 -2.704 -0.015", "S -2.704 -0.015 2.704", "S -2.704 0.015 -2.704", "S -2.704 2.704 -0.015", "S -2.704 -2.704 0.015"]}, "lattice_strain": {"method": "r²SCAN in VASP 6.6.1 (our patched build): the doped cell's stress, less the undoped cell's and corrected for the plane waves' cutoff and the forces left on its atoms, over the host's stiffness. This is the strain that would free the cell, to first order, averaged over the dopant's orientations. It includes the free carriers' own effect. The bands below are at the undoped lattice, and the gap's further change is the undoped host's under this strain, in r²SCAN.", "known_error": "Against measured lattices, for 17 dopants in Si, Ge, diamond, GaAs, GaSb and two oxides, the median error in the strain over the dopants' density was 0.25 Å³, or 9%, with every sign right, which passed our check. In those oxides, Nb's in SrTiO₃ was 1% too large, and Sn's in In₂O₃ 37% too small. It has no layered host. ", "mean_linear_strain_percent": 0.41, "linear_strain_over_the_dopants'_density_ang3": 5.14, "gap's_further_change_eV": -0.057}, "bands": {"method": "Each method is a self-consistent run in VASP 6.6.1 (our patched build) on the structure above, with a Gaussian smearing of 0.08 eV and no spin–orbit coupling. Our own script unfolds its orbitals by projecting them on the host's Bloch states. A doped cell's band edge is where most of the weight of the host's edge state has gone, so the dopant's own states may lie in the gap beyond it. Where the dopant splits degenerate states, an edge or valley is the mean of those that fold onto one k-point of the cell. Changes are from the same cell with no dopant, and an edge's own shift is against the mean potential at the cores of the host's atoms beyond the dopant's neighbours. A share on an atom is that of the weight within all the atoms' spheres. Carriers count as free where over half of their orbital (or 35%, if that gives a whole number of them) lies on the host's few states nearest the edge, or nearly all on its nearest dozen, and the edge itself holds some. Two filled orbitals that share one such state evenly count as one. The plane waves reach 430 eV, with the PAW files Cl_GW, S_GW and Zn_GW. The undoped host's Fermi surface for that many carriers comes from fine k-meshes of its primitive cell, in the same method, at 0 K, and gives the rigid bands' values. The unfolded band's shift and slope at 4 pairs of k-points then give the values with the dopant, and those with the same carriers in a uniform background in its place. Those points lie away from the array's Bragg planes, on HSE06's surface for the nearest of 0.5, 1, 2 or 3 carriers in the cell. An ordered array also slows an orbital just by mixing in the host's states that it folds nearby, as a random alloy wouldn't. So the slope is divided by that which the same mixture of up to 14 of the nearest would have in the rigid bands. The Fermi level and the edges keep the array's repulsion between those states, except among nearly level ones, whose mean is taken. The optical mass is ne²/ε₀ωp², with ωp unscreened, so a measured plasma edge lies lower by about √ε∞. It has no enhancement by phonons. None of these functionals has the carriers' dynamical screening, which narrows a real doped crystal's gap, and only the hybrid has part of their exchange. The absorption edge is the lowest vertical transition that the carriers don't block, whether or not it's allowed, with no excitons or band tails. The band that holds no carriers is taken to shift as its edge does. The array folds host states near the conduction edge onto each other, and the dopant's self-consistent potential mixes them. The scattering potential is the root-mean-square matrix element between those that first become nearly level, about 1.17 eV from the edge and 0.58 Å⁻¹ apart, times the cell's volume. Where a second band is nearly level at the same wavevector, the mean includes the element with it too, which may be zero by symmetry. In the Born approximation the rate of scattering between them goes as its square. It isn't a mobility, and says nothing of scattering between other states. It's left out where the dopant mixes them strongly with further levels.", "known_error": "The masses missed our check against measured plasma energies: for 10 pairs of host and dopant, HSE06's median error was 32%, and the meta-GGAs' 19 to 34%. In HSE06, Mo in In₂O₃ got no mass, and counts as a miss. P in Ge was within 1%, Sn in In₂O₃ about 10% too light, C in GaAs 45% too heavy, and Nb in SrTiO₃ 65% too light. Two labs' masses for Al in ZnO themselves differ by a factor of 1.8. The rise of the absorption edge, or of the Fermi level over the valence edge, missed our check: for 10 donors in oxides and GaN, HSE06's was always above the measured one, by a median of 0.24 eV, or 82%, and the meta-GGAs' by 0.23 to 0.29 eV. It had the right order in 39 of the 41 pairs of one lab's samples that differ by over 0.05 eV. The gap's narrowing by carriers missed our check: for Si in β-Ga₂O₃ and Zn in GaAs, HSE06 gave only about 12% of that inferred from measurements, and the meta-GGAs about 5%. In our tests on F in ZnO and Al in Si, a cutoff of 620 eV with finer grids moved the meta-GGAs' change of gap, Fermi level and mass by at most 1%. For Al in 54 atoms of Si, a finer k-mesh moved HSE06's by 3%, 1% and under 1%. The array's shape matters. For 147 dopants in two shapes of cell, scaled to one concentration, r²SCAN's change of gap differed by a median of 0.012 eV (28% of it), and for one in ten by over 0.04 eV, or more than its own size. Between two shapes of cell, for 120 donors and acceptors in r²SCAN, the dopant's effect on the Fermi level differed by a median of 0.006 eV (2% of its depth), and for one in ten by over 0.04 eV (9%). Its effect on the mass differed by under 4% of the mass for nine in ten. ", "HSE06, a screened hybrid": {"k_mesh": "2×2×2, shifted off Γ", "spin": "It was run without spin.", "outcome": "Each dopant gives 1 free electron to the host's conduction band, or 8.0×10²⁰ cm⁻³.", "undoped_gap_eV": 3.357, "gap_change_eV": -0.101, "conduction_edge": {"shift_eV": -0.169, "weight_kept_percent": 99, "on_the_dopant_percent": 1.7}, "valence_edge": {"shift_eV": -0.068, "weight_kept_percent": 97, "on_the_dopant_percent": 0.6}, "free_electrons": {"with_the_dopant": {"fermi_level_above_the_conduction_edge_eV": 1.033, "fermi_level_above_the_valence_edge_eV": 4.289, "absorption_edge's_rise_eV": 1.03, "optical_mass_in_electron_masses": 0.43, "unscreened_plasma_energy_eV": 1.6}, "undoped_in_a_uniform_background": {"gap_change_eV": -0.094, "fermi_level_above_the_conduction_edge_eV": 1.058, "absorption_edge's_rise_eV": 1.062, "optical_mass_in_electron_masses": 0.417, "unscreened_plasma_energy_eV": 1.62}, "undoped_with_rigid_bands": {"fermi_level_above_the_conduction_edge_eV": 1.032, "absorption_edge's_rise_eV": 1.13, "optical_mass_in_electron_masses": 0.427, "unscreened_plasma_energy_eV": 1.61, "states_at_the_fermi_level_per_eV_cm3": 2.6e+21}}, "band_at_the_fermi_surface": {"slope_over_the_undoped_band's": 0.99, "at_each_pair_of_k_points": [1.02, 0.99, 0.99, 0.99], "with_only_the_seven_nearest_put_down_to_the_array": 0.97, "with_the_array's_own_slowing": 0.95, "weight_kept_percent": 93, "on_the_dopant_percent": 3.3, "mostly_in_its_shell": "s", "on_the_replaced_atom_when_undoped_percent": 1.8}, "scattering_potential_for_electrons_eV_ang3": 47.0}, "r²SCAN, a meta-GGA": {"k_mesh": "6×6×6, shifted off Γ", "spin": "It was run without spin.", "outcome": "Each dopant gives 1 free electron to the host's conduction band, or 8.0×10²⁰ cm⁻³.", "undoped_gap_eV": 2.704, "gap_change_eV": -0.03, "conduction_edge": {"shift_eV": -0.091, "weight_kept_percent": 99, "on_the_dopant_percent": 1.6}, "valence_edge": {"shift_eV": -0.061, "weight_kept_percent": 97, "on_the_dopant_percent": 0.7}, "free_electrons": {"with_the_dopant": {"fermi_level_above_the_conduction_edge_eV": 0.989, "fermi_level_above_the_valence_edge_eV": 3.663, "absorption_edge's_rise_eV": 1.056, "optical_mass_in_electron_masses": 0.467, "unscreened_plasma_energy_eV": 1.54}, "undoped_in_a_uniform_background": {"gap_change_eV": -0.018, "fermi_level_above_the_conduction_edge_eV": 1.013, "absorption_edge's_rise_eV": 1.092, "optical_mass_in_electron_masses": 0.453, "unscreened_plasma_energy_eV": 1.56}, "undoped_with_rigid_bands": {"fermi_level_above_the_conduction_edge_eV": 1.01, "absorption_edge's_rise_eV": 1.107, "optical_mass_in_electron_masses": 0.454, "unscreened_plasma_energy_eV": 1.56, "states_at_the_fermi_level_per_eV_cm3": 2.2e+21}, "rigid_bands'_change_with_spin_orbit_coupling": {"fermi_level's_depth_eV": -0.001, "optical_mass_percent": 0}}, "band_at_the_fermi_surface": {"slope_over_the_undoped_band's": 0.97, "at_each_pair_of_k_points": [0.99, 0.97, 0.97, 0.97], "with_only_the_seven_nearest_put_down_to_the_array": 0.95, "with_the_array's_own_slowing": 0.93, "weight_kept_percent": 93, "on_the_dopant_percent": 3.2, "mostly_in_its_shell": "s", "on_the_replaced_atom_when_undoped_percent": 1.7}, "scattering_potential_for_electrons_eV_ang3": 39.0}, "TASK, a meta-GGA made for band gaps": {"k_mesh": "6×6×6, shifted off Γ", "spin": "It was run without spin.", "outcome": "Each dopant gives 1 free electron to the host's conduction band, or 8.0×10²⁰ cm⁻³.", "undoped_gap_eV": 3.821, "gap_change_eV": -0.06, "conduction_edge": {"shift_eV": -0.125, "weight_kept_percent": 98, "on_the_dopant_percent": 1.7}, "valence_edge": {"shift_eV": -0.065, "weight_kept_percent": 97, "on_the_dopant_percent": 0.6}, "free_electrons": {"with_the_dopant": {"fermi_level_above_the_conduction_edge_eV": 0.84, "fermi_level_above_the_valence_edge_eV": 4.601, "absorption_edge's_rise_eV": 0.877, "optical_mass_in_electron_masses": 0.5, "unscreened_plasma_energy_eV": 1.48}, "undoped_in_a_uniform_background": {"gap_change_eV": -0.052, "fermi_level_above_the_conduction_edge_eV": 0.868, "absorption_edge's_rise_eV": 0.913, "optical_mass_in_electron_masses": 0.482, "unscreened_plasma_energy_eV": 1.51}, "undoped_with_rigid_bands": {"fermi_level_above_the_conduction_edge_eV": 0.859, "absorption_edge's_rise_eV": 0.955, "optical_mass_in_electron_masses": 0.487, "unscreened_plasma_energy_eV": 1.5, "states_at_the_fermi_level_per_eV_cm3": 4.5e+21}}, "band_at_the_fermi_surface": {"slope_over_the_undoped_band's": 0.97, "at_each_pair_of_k_points": [1.01, 0.97, 0.97, 0.97], "with_only_the_seven_nearest_put_down_to_the_array": 0.95, "with_the_array's_own_slowing": 0.91, "weight_kept_percent": 90, "on_the_dopant_percent": 3.5, "mostly_in_its_shell": "s", "on_the_replaced_atom_when_undoped_percent": 1.7}, "scattering_potential_for_electrons_eV_ang3": 36.0}, "LAK, a meta-GGA made for gaps and bonding": {"k_mesh": "6×6×6, shifted off Γ", "spin": "It was run without spin.", "outcome": "Each dopant gives 1 free electron to the host's conduction band, or 8.0×10²⁰ cm⁻³.", "undoped_gap_eV": 3.193, "gap_change_eV": -0.035, "conduction_edge": {"shift_eV": -0.095, "weight_kept_percent": 98, "on_the_dopant_percent": 1.9}, "valence_edge": {"shift_eV": -0.06, "weight_kept_percent": 97, "on_the_dopant_percent": 0.6}, "free_electrons": {"with_the_dopant": {"fermi_level_above_the_conduction_edge_eV": 0.893, "fermi_level_above_the_valence_edge_eV": 4.051, "absorption_edge's_rise_eV": 0.951, "optical_mass_in_electron_masses": 0.485, "unscreened_plasma_energy_eV": 1.51}, "undoped_in_a_uniform_background": {"gap_change_eV": -0.001, "fermi_level_above_the_conduction_edge_eV": 0.922, "absorption_edge's_rise_eV": 1.014, "optical_mass_in_electron_masses": 0.461, "unscreened_plasma_energy_eV": 1.54}, "undoped_with_rigid_bands": {"fermi_level_above_the_conduction_edge_eV": 0.923, "absorption_edge's_rise_eV": 1.016, "optical_mass_in_electron_masses": 0.461, "unscreened_plasma_energy_eV": 1.55, "states_at_the_fermi_level_per_eV_cm3": 3.3e+21}}, "band_at_the_fermi_surface": {"slope_over_the_undoped_band's": 0.95, "at_each_pair_of_k_points": [0.98, 0.95, 0.95, 0.95], "with_only_the_seven_nearest_put_down_to_the_array": 0.91, "with_the_array's_own_slowing": 0.86, "weight_kept_percent": 88, "on_the_dopant_percent": 4.2, "mostly_in_its_shell": "s", "on_the_replaced_atom_when_undoped_percent": 1.7}, "scattering_potential_for_electrons_eV_ang3": 54.0}, "agreement": "The methods agree on the number of free carriers. At the undoped lattice the gap narrows in HSE06, r²SCAN, TASK and LAK. Against the rigid bands', the optical mass changes by no more than 8% in HSE06, r²SCAN, TASK and LAK."}, "run_times": ["PBEsol relaxation of a doped cell in VASP, 6 runs (64 atoms): 375 to 893 s each on 8 vCPUs (Intel Xeon).", "r²SCAN relaxation of a doped cell in VASP, 2 runs (64 atoms): 1,010 to 2,529 s each on 32 vCPUs (AMD EPYC).", "r²SCAN bands of the doped cell in VASP (64 atoms): 876 s on 32 vCPUs (Intel Xeon).", "r²SCAN stress of the doped cell in VASP (64 atoms): 1,414 s on 32 vCPUs (AMD EPYC).", "r²SCAN stress of the undoped cell in VASP (64 atoms): 1,109 s on 32 vCPUs (AMD EPYC).", "r²SCAN bands of the undoped cell in VASP (64 atoms): 916 s on 32 vCPUs (Intel Xeon).", "r²SCAN bands of the undoped cell with carriers in a uniform background in VASP (64 atoms): 1,015 s on 32 vCPUs (Intel Xeon).", "TASK bands of the doped cell in VASP (64 atoms): 2,278 s on 32 vCPUs (Intel Xeon).", "TASK bands of the undoped cell in VASP (64 atoms): 872 s on 32 vCPUs (AMD EPYC).", "TASK bands of the undoped cell with carriers in a uniform background in VASP (64 atoms): 1,147 s on 32 vCPUs (AMD EPYC).", "LAK bands of the doped cell in VASP (64 atoms): 861 s on 32 vCPUs (Intel Xeon).", "LAK bands of the undoped cell in VASP (64 atoms): 1,068 s on 32 vCPUs (AMD EPYC).", "LAK bands of the undoped cell with carriers in a uniform background in VASP (64 atoms): 1,001 s on 32 vCPUs (Intel Xeon).", "HSE06 bands of the doped cell in VASP (64 atoms): 5,613 s on 32 vCPUs (AMD EPYC).", "HSE06 bands of the undoped cell in VASP (64 atoms): 5,537 s on 32 vCPUs (AMD EPYC).", "HSE06 bands of the undoped cell with carriers in a uniform background in VASP (64 atoms): 4,651 s on 32 vCPUs (AMD EPYC)."]}